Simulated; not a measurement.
{"formula": "Ce5ThN6", "space_group": "C2/m", "property": "band gap", "method": {"name": "HSE06, without phonons or spin–orbit coupling", "program": "dft", "known_error": "In our tests HSE06 left no gap in two magnets that are measured to have one of about 1 eV or more."}, "notes": ["The calculation keeps the crystal's symmetry, so it could miss a gap that needs orbitals or charges to order, or atoms to pair.", "The remaining notes are on the crystal's structure and ground state.", "r²SCAN leaves the 4f electron of trivalent Ce at the Fermi level, which can make an insulator a metal. A partly filled 4f shell has several states in r²SCAN, and a calculation can end in one that is up to 0.1 eV per atom above the lowest.", "r²SCAN can give a metal moments that are too large, or that the real one lacks, and can choose the wrong order."], "caution": "Some of these results are doubtful; see the notes after them.", "structure": {"cell": {"a": 6.258, "b": 10.838, "c": 6.256, "beta": 109.46}, "sites": [["Ce", "2a", 0, 0, 0], ["Ce", "4g", 0, 0.332, 0], ["Ce", "4h", 0, 0.1664, 0.5], ["Th", "2d", 0, 0.5, 0.5], ["N", "4i", 0.2526, 0, 0.748], ["N", "8j", 0.2524, 0.1651, 0.2521]], "relaxed_in": "r²SCAN", "starting_structure": "a calculated one from the Alexandria database"}, "values": {"band_gap_eV": 0.0, "sizes_of_the_largest_moments_within_atomic_spheres_μB": {"Ce": 0.9}}, "ground_state": {"method": "r²SCAN", "program": "dft", "energy_above_hull_meV_per_atom": 1, "band_gap_eV": 0.0, "band_gap_with_spin_orbit_eV": 0.0, "magnetic_order": "ferromagnetic", "kind_of_order_is_decided_in_this_method": false}, "notes_on_the_results": {"notes": ["Neither spin has a gap at the Fermi level in HSE06.", "HSE06's run for the gap ends with other moments than the ground state's: the net moment per formula unit goes from 3.83 to 4.96 μB.", "The remaining notes are on the crystal's structure and ground state.", "The magnetic order is undecided, since the lowest states are too close to rank with confidence."]}, "run_times": {"this_property": ["HSE06 single point with band energies, 2 runs (12 atoms, 80 k-points, bands at 12 k-points, spin-polarised): 10 to 22 min each on 16 vCPUs (Intel Xeon).", "PBEsol+U single point, 2 runs (12 atoms, 18 k-points, spin-polarised): 20 to 26 s each on 4 vCPUs (Intel Xeon).", "PBEsol+U search for the lowest filling of the orbitals (12 atoms, 18 k-points, spin-polarised, light settings): 2.0 min on 4 vCPUs (Intel Xeon).", "Together these used 8.9 vCPU-hours."]}}